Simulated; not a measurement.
{"property": "adsorption energy", "adsorbate": "Zr(NEtMe)4", "adsorbate_name": "tetrakis(ethylmethylamido)zirconium", "adsorbate_formula": "C12H32N4Zr", "surface": "a free monolayer of WS₂", "series": ["Adsorption of compounds of Zr on a free monolayer of WS₂, changing the ligands", "Adsorption of Zr(NEtMe)4 on layered materials, changing the material"], "definition": "The energy of the slab with one adsorbate, less those of the relaxed clean slab and the free adsorbate, so that a negative one means binding. It has no zero-point, thermal or spin–orbit term.", "method": "Plane-wave PAW DFT, with a dipole correction and Gaussian smearing of 0.01 eV, extrapolated to none. r²SCAN+rVV10 relaxed the slabs at a cutoff of 570 eV with a shifted 2×2 mesh. rev-vdW-DF2, RPBE-D3, HSE06-D3 and ωB97M-V are self-consistent single points on those structures, at 510 eV (570 for ωB97M-V). D3 is the dftd3 library's, with zero damping for RPBE and Becke–Johnson damping for HSE06. The free adsorbate is in a box, at Γ, relaxed from a conformer that the learned potential OrbMol chose. The DFT code's cutoffs are the middle of a smooth edge, and its single points have its search for lower electronic states. The slab's runs have no spin, and that with the adsorbate was tested for a magnetic state.", "slab": "The sheet has the bulk crystal's lattice, and one atom is held so that it can't drift. Its cell has 32 S and 16 W, and one adsorbate on one side, which is 0.72 per nm².", "search": "The learned potential PET-MAD with D3 and another learned potential proposed poses from 240 starts and 48 further moves. DFT took a few steps in 10 trials, and went on to relax 4. The search was for the whole molecule, and didn't look for its reactions, whose products may lie much lower. Starts were put in contact, so a barrier may lie between the gas and a structure here.", "known_errors": "Against 9 measured energies of hydrocarbons, N₂ and CO on graphite or graphene, r²SCAN+rVV10 passed our check. It missed them by 0.01 eV on average (3% of their mean), and changes between like cases by 0.02 eV (7%). The other methods' errors in the energies were 6% in rev-vdW-DF2 and 6% in RPBE-D3. None of those adsorbates had Zr, so this case counts as unchecked. In 76 adsorptions of molecules on silicon and, less often, its oxide and nitride, mostly weak ones, the mean differences from our values corrected to CCSD(T) were 8% (0.05 eV) for r²SCAN+rVV10, 10% for rev-vdW-DF2, 12% for ωB97M-V, 15% for RPBE-D3 and 17% for HSE06-D3. In 70 random cases, two searches that were at least as thorough as this one differed by over 0.05 eV in five (by up to 1.2 eV, or about 50%), and in a sixth only one of them found a minimum with the molecule whole. So a lower structure is missed in a few per cent or more. In 25 cases, 1.3 to 2 times the area moved the energy by 0.02 eV on average (1%), and 0.19 at most. In 27 cases on nine crystalline faces, a slab half as thick again moved it by 0.01 eV on average (1%) and 0.08 at most, but on rutile TiO₂(110) the thickness moved it by up to 0.3 eV (12%).", "adsorption_energy_eV": {"r²SCAN+rVV10": -0.87, "rev-vdW-DF2": -0.83, "RPBE-D3": -1.01, "HSE06-D3": -1.29, "ωB97M-V": -1.04}, "agreement": "The 5 functionals agree on the sign. They span 0.46 eV, or 53% of r²SCAN+rVV10's value.", "log10_of_the_desorption_rate_per_s": {"about": "Only an estimate, which takes the binding energy for the barrier. Its prefactor of 1e16 per second is assumed, and could be off by two or three powers of ten. Each 0.1 eV of error in the energy is about another, and r²SCAN+rVV10 mostly binds too strongly, so the true rate is probably higher, and may lie outside the range. A reaction may come first.", "150 °C": {"r²SCAN+rVV10": 6, "range_over_the_functionals": [1, 6]}, "300 °C": {"r²SCAN+rVV10": 8, "range_over_the_functionals": [5, 9]}}, "in_r²SCAN+rVV10": {"geometry": {"about": "A bond here is a distance within 0.4 Å of the sum of two covalent radii, or 0.3 Å with H.", "binding": "No atom of it is within bonding distance of the surface, and it has no ordinary hydrogen bond.", "pair_that_comes_nearest_to_a_bond_ang": {"adsorbate H to surface S": 2.79}, "height_of_its_lowest_C_over_the_outermost_S_ang": 3.11, "its_most_changed_bonds_free_and_adsorbed_ang": {"Zr–N": [[2.063, 2.08], [2.076, 2.069], [2.054, 2.05], [2.072, 2.076]], "C–H": [[1.095, 1.105], [1.104, 1.099], [1.099, 1.103], [1.097, 1.094]]}, "largest_move_in_the_slab_but_for_H_ang": {"S": 0.01}, "shortest_distance_to_its_periodic_images_ang": 3.84}, "parts_of_the_energy_eV": {"straining_the_slab": 0.0, "straining_the_adsorbate": 0.05, "between_its_periodic_images_without_the_slab": -0.03, "joining_the_two_in_those_shapes": -0.89}, "rVV10's_term_within_the_whole_eV": -0.73, "bader_charges_e": {"net_on_the_adsorbate's_atoms": 0.03}, "dipole_of_the_free_adsorbate_debye": 0.41, "shift_of_the_vacuum_level_on_adsorption_eV": -0.2, "structure": {"about": "In Å, from the slab's nearest atom, with z along the outward normal.", "cell_ang": [[12.682, 0.0, 0.0], [-6.341, 10.983, 0.0], [0.0, 0.0, 27.0]], "adsorbate": ["Zr 2.15 -0.27 4.57", "C 3.34 3.61 3.37", "C 3.36 2.54 4.46", "N 3.52 1.18 3.98", "C 4.83 0.93 3.42", "H 2.56 3.40 2.64", "H 3.16 4.60 3.80", "H 4.30 3.65 2.84", "H 2.42 2.60 5.03", "H 4.16 2.78 5.18", "H 4.96 -0.14 3.20", "H 5.01 1.47 2.48", "H 5.64 1.22 4.12", "C 4.31 -3.87 5.61", "C 2.92 -3.30 5.35", "N 2.90 -2.17 4.45", "C 3.39 -2.47 3.12", "H 4.99 -3.10 5.98", "H 4.75 -4.29 4.70", "H 4.26 -4.67 6.35", "H 2.28 -4.11 4.95", "H 2.48 -2.98 6.30", "H 4.47 -2.65 3.07", "H 3.19 -1.63 2.44", "H 2.89 -3.35 2.68", "C 3.99 0.03 7.22", "C 2.54 0.25 7.63", "N 1.61 0.04 6.54", "C 0.24 0.19 7.01", "H 4.30 0.74 6.45", "H 4.14 -0.98 6.83", "H 4.66 0.16 8.08", "H 2.30 -0.44 8.46", "H 2.43 1.26 8.05", "H -0.46 0.03 6.19", "H 0.06 1.19 7.43", "H 0.01 -0.54 7.80", "C -0.38 -2.44 3.59", "C -0.78 -0.99 3.40", "N 0.31 -0.06 3.64", "C -0.12 1.30 3.42", "H -1.23 -3.10 3.40", "H -0.04 -2.63 4.61", "H 0.42 -2.72 2.91", "H -1.62 -0.75 4.07", "H -1.18 -0.85 2.38", "H -0.96 1.58 4.08", "H -0.46 1.47 2.38", "H 0.70 2.01 3.59"], "nearest_atoms_of_the_slab": ["S 0.00 0.00 0.00", "S 4.75 2.75 0.00", "S 1.57 2.74 0.00", "S 3.16 0.01 0.01", "S -1.59 2.75 0.01", "S 1.57 -2.74 0.00", "S -1.59 -2.74 0.01", "S 4.75 -2.74 0.00", "S 6.33 0.00 0.01", "S -3.17 0.00 0.01", "S 3.16 5.49 0.01", "S 3.16 -5.49 0.01"]}}, "orbital_levels_from_the_vacuum_eV": {"about": "A thin slab's edges differ from a thick crystal's, and may be those of either face. An empty level within 1.2 eV of the vacuum is left out.", "r²SCAN+rVV10": {"clean_slab_over_the_whole_zone": {"highest_filled": -5.95, "lowest_empty": -3.98}, "free_adsorbate": {"highest_filled": -4.65}, "clean_slab_on_the_mesh": {"highest_filled": -6.01, "lowest_empty": -3.9}, "with_the_adsorbate_on_the_mesh": {"highest_filled": -4.68, "lowest_empty": -3.7, "shares_of_those_on_the_adsorbate": [0.99, 0.0]}}, "HSE06": {"clean_slab_over_the_whole_zone": {"highest_filled": -6.12, "lowest_empty": -3.79}, "free_adsorbate": {"highest_filled": -5.28}, "clean_slab_on_the_mesh": {"highest_filled": -6.19, "lowest_empty": -3.69}, "with_the_adsorbate_on_the_mesh": {"highest_filled": -5.28, "lowest_empty": -3.59, "shares_of_those_on_the_adsorbate": [0.99, 0.0]}}}, "runs_below": "They are those on the slab with its adsorbate, and any that ran out of memory. The references' had like inputs, and are left out with their warnings. The first steps were stopped after six on purpose, which the DFT code can call a failure.", "run_times": ["relaxations with a learned potential, and not DFT (97 atoms): 65 s on one shared H100.", "search for poses with the learned potential PET-MAD-S 1.6.0 and D3 (97 atoms): 1,352 s on 16 vCPUs (Intel Xeon).", "r²SCAN+rVV10 first steps from several poses in the DFT code, 3 runs (97 atoms): 286 to 1,678 s each on 8 vCPUs (AMD EPYC, Intel Xeon).", "r²SCAN+rVV10 relaxation, 4 runs (97 atoms): 319 to 683 s each on 8 vCPUs (AMD EPYC, Intel Xeon).", "run in the DFT code that needed more memory, 4 runs: 413 to 1,333 s each on 8 vCPUs (Intel Xeon).", "r²SCAN+rVV10 single point, 2 runs (97 atoms): 325 to 404 s each on 16 vCPUs (AMD EPYC).", "rev-vdW-DF2 and RPBE single points (97 atoms): 207 s on 8 vCPUs (Intel Xeon).", "HSE06 single point (97 atoms): 1,154 s on 16 vCPUs (Intel Xeon).", "ωB97M-V single point (97 atoms): 2,888 s on 16 vCPUs (AMD EPYC)."]}